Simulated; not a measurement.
{"material": "amorphous Hf₈₅Al₁₅ oxynitride with 35% N", "family": "amorphous high-κ oxides", "design": {"base": "Hf", "second": "Al", "second_percent": 15, "third": null, "third_percent": 0, "fourth": null, "fourth_percent": 0, "nitrogen": 35}, "nominal_atomic_percent": {"Al": 5.69, "Hf": 32.22, "N": 21.73, "O": 40.36}, "method": "The learned potential PET-MAD-S 1.6 cooled 6 melts of about 100 atoms (starting temperature 4300 to 4500 K) at 95 to 300 K/ps, with its pressure corrected to DFT's, to 45% of their starting temperature, and then to 300 K in a few ps. r²SCAN+rVV10 then relaxed each glass's atoms and volume at 0 K. Springs kept the hot anions from pairing. So fast a quench leaves more disorder than a real glass has, and the composition may really crystallise or unmix. VASP then calculated the cells in r²SCAN+rVV10 at one k-point, without spin. A cell counts as relaxed if no force is over 0.15 eV/Å. A learned potential proposes how the ions follow a strain or a field, and directions in which it slides are pinned. That can leave one cell's modulus a fifth too high. The moduli are Voigt's averages, an upper bound. Neighbours are counted within 1.32 times the cation's usual distance to its three nearest anions, and their means are over the cations. The mean bond length averages each kind of bond's median. The formation energy is from the elements' crystals and molecules, whose runs had their own cutoff and k-meshes, with no correction. The electrons' responses are plain r²SCAN's. The spectrum is of independent electrons on a finer mesh, with the empty bands raised by HSE06's shift. Tauc's line is fitted where α is 30,000 to 200,000 per cm, and no gap is given where it ends well below the cells' lowest transitions. The index is at 633 nm, from ε∞ in a finite field, with that spectrum's dispersion.", "check_against_measurements": {"summary": "Against measurements on dense films and bulk glasses of oxides and oxynitrides, this method's mean error, and its root-mean-square error in a change, were: density 1% low and 5% (45 cases); Young's modulus 18% low and 21% (29 cases); index 1% high and 3% (34 cases); dielectric constant κ 3% low and 37% (76 cases); Tauc gap 13% low and 23% (31 cases, and 1 with no value). Over amorphous materials of all sorts, they were 1% high and 2% for 50 bond lengths, and 1% high and 13% for 53 coordination numbers. No formation energy or thermal conductivity was compared.", "properties": {"density": {"bar": "met", "least_change_taken_as_resolved": "12%"}, "Young's modulus": {"bar": "missed, with an error in a change of 21% (23% among films), against a bar of 11% and 64% for predicting no change", "least_change_taken_as_resolved": "26%"}, "refractive index": {"bar": "missed, with an error in a change of 4.1% among films, against a bar of 3.5% and 19% for predicting no change", "least_change_taken_as_resolved": "7%"}, "dielectric constant κ": {"bar": "missed, with an error in a change of 37% (45% among films), against a bar of 15% and 90% for predicting no change", "least_change_taken_as_resolved": "57%"}, "Tauc gap": {"bar": "missed, with an error in a change of 23%, against a bar of 9% and 39% for predicting no change", "least_change_taken_as_resolved": "26%"}, "mean bond length": {"bar": "missed, with an error in a change of 2.7% among films, against a bar of 2% and 22% for predicting no change", "least_change_taken_as_resolved": "4%"}, "mean coordination number": {"bar": "missed, with an error in a change of 13% (15% among films), against a bar of 10% and 69% for predicting no change", "least_change_taken_as_resolved": "17%"}}}, "density_g_per_cm3": {"mean": 9.166, "standard_error": 0.035, "cells": 6}, "youngs_modulus_gpa": {"mean": 165.968, "standard_error": 4.878, "cells": 6}, "refractive_index": {"mean": 2.308, "standard_error": 0.011, "cells": 4}, "static_dielectric_constant": {"mean": 21.639, "standard_error": 0.478, "cells": 4}, "tauc_gap_ev": {"mean": 3.565, "standard_error": 0.143, "cells": 4}, "mean_coordination": {"mean": 5.793, "standard_error": 0.032, "cells": 6}, "mean_bond_length_angstrom": {"mean": 2.096, "standard_error": 0.003, "cells": 6}, "formation_energy_ev_per_atom": {"mean": -2.913, "standard_error": 0.005, "cells": 6}, "reuss_lower_bound_on_youngs_modulus_gpa": 151.709, "neighbours": {"Al": {"N": {"number": 1.265, "median_distance_angstrom": 1.867}, "O": {"number": 3.118, "median_distance_angstrom": 1.793}}, "Hf": {"N": {"number": 2.425, "median_distance_angstrom": 2.147}, "O": {"number": 3.617, "median_distance_angstrom": 2.122}}, "N": {"Al": {"number": 0.331, "median_distance_angstrom": 1.867}, "Hf": {"number": 3.6, "median_distance_angstrom": 2.147}}, "O": {"Al": {"number": 0.438, "median_distance_angstrom": 1.793}, "Hf": {"number": 2.884, "median_distance_angstrom": 2.122}}}, "spectrum": {"note": "Near and below the gap it includes the defect states that so fast a quench leaves.", "photon_energy_ev": [2.6, 3.1, 3.6, 4.1, 4.6, 5.1, 5.6, 6.1, 6.6], "epsilon_2": [0.0, 0.0, 0.11, 0.45, 1.28, 2.546, 3.783, 4.529, 5.146]}, "notes_on_the_results": {"remarks": ["1 of the 6 melts showed Bragg peaks at first, and ended amorphous only when cooled again, faster.", "HSE06's highest filled and lowest empty levels at Γ, which may be a defect's, lie 3.39, 3.87, 3.39, 3.17 eV apart in the cells. It puts the six levels on each side of the gap 0.83 eV further apart, on average, than r²SCAN does.", "Tauc's line is fitted to the cells' mean r²SCAN spectrum of independent electrons, raised by that much, where α is 30,000 to 200,000 cm⁻¹. α first reaches 10,000 cm⁻¹ at 3.70 eV and 100,000 cm⁻¹ at 4.60 eV.", "The cells' own indices are 2.333, 2.290, 2.287, 2.320, and those cells' mean density is 9.155 g/cm³."]}, "run_times": ["melt and quench on the learned potential PET-MAD-S 1.6 (with VASP's single points, to correct its pressure), 6 runs (98 to 103 atoms): 5,879 to 8,715 s each on 4 vCPUs (AMD EPYC).", "r²SCAN+rVV10 relaxation in VASP, 6 runs (98 to 103 atoms): 468 to 724 s each on 16 vCPUs (AMD EPYC).", "r²SCAN response to a field in VASP, 4 runs (98 to 103 atoms): 779 to 2,021 s each on 16 vCPUs (AMD EPYC, Intel Xeon).", "r²SCAN+rVV10 force constants in VASP, 4 runs (98 to 103 atoms): 661 to 1,135 s each on 16 vCPUs (AMD EPYC).", "r²SCAN+rVV10 elastic constants in VASP, 6 runs (98 to 103 atoms): 848 to 2,129 s each on 16 vCPUs (AMD EPYC, Intel Xeon).", "HSE06 levels in VASP, 4 runs (98 to 103 atoms): 196 to 265 s each on 16 vCPUs (AMD EPYC, Intel Xeon).", "r²SCAN optical spectrum in VASP, 4 runs (98 to 103 atoms): 511 to 925 s each on 16 vCPUs (AMD EPYC, Intel Xeon)."]}